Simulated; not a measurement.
{"formula": "BaAsSe3", "space_group": "P2_1/c", "property": "lattice thermal conductivity", "of": {"temperature_K": 600}, "method": {"name": "the phonons' Boltzmann equation with three-phonon, four-phonon and isotope scattering, and wave-like tunnelling between branches, on forces from r²SCAN+rVV10", "program": "The DFT code, phono3py 4.13 and FourPhonon 1.3, with our own scripts for the force constants", "known_error": "In our test of r²SCAN near 300 K on 7 crystals with such strongly damped phonons, it was typically a factor of 1.4 from the measured value, and mostly too low."}, "notes": ["The crystal is taken as perfectly ordered, and any mixing of its elements on one kind of site, as in a solid solution, would usually lower the conductivity, and greatly if their masses differ widely.", "The conductivity is a mean over directions, for the perfect lattice as it is at 0 K, whether or not that survives to this temperature.", "The force constants were fitted to the forces in 70 randomly displaced supercells, with Born charges found by perturbation theory with r²SCAN.", "The strongest bonds set the cubic forces' share, which says little of a loosely held atom.", "The carriers' medians are weighted by the heat that each mode carries, and that of the free path needn't be the product of the other two. These medians follow whichever modes still carry the heat, so more scattering can raise them.", "Branches are counted from the lowest at each wavevector.", "The phonons' mesh has 315 wavevectors, and a listed mode's share of the heat is that of all its equivalent wavevectors together. The modes nearest Γ also stand for the longer waves that the mesh misses, so their shares, and those of the lowest frequencies, depend on the mesh. The four-phonon rates are sampled at random, so the lifetime and share of a mode that is scattered mostly that way can be far off.", "Tunnelling between branches is in the conductivity, and is left out of the shares of the heat and of the medians.", "An element's sites are numbered in the order in which the structure lists them.", "Wavevectors q are in the reciprocal axes of the conventional cell.", "The remaining notes are on the crystal's structure and ground state.", "The gap in r²SCAN+rVV10 is typically 20 to 30% too narrow, by our tests."], "caution": "Some of these results are doubtful; see the notes after them.", "values": {"conductivity_W_per_m_K": 0.53, "conductivity_by_axis_W_per_m_K": {"a": 0.5, "b": 0.47, "c": 0.63}, "principal_conductivities_W_per_m_K": [0.47, 0.48, 0.63], "isotopically_pure_conductivity_W_per_m_K": 0.53, "conductivity_in_100_nm_grains_W_per_m_K": 0.46, "conductivity_by_axis_within_one_100_nm_grain_W_per_m_K": {"a": 0.43, "b": 0.41, "c": 0.54}, "frequency_below_which_heat_is_carried_in_100_nm_grains_cm-1": {"50%": 24, "90%": 71}, "percent_of_heat_by_the_lowest_three_branches_in_100_nm_grains": 72, "lattice_thermal_diffusivity_mm2_per_s": 0.39, "isochoric_heat_capacity_MJ_per_m3_K": 1.36, "heat_carriers": {"median_free_path_nm": 13, "median_speed_km_per_s": 1.5, "median_lifetime_ps": 7.0, "percent_of_heat_capacity_that_carries_half_the_heat": 0.55}, "frequency_below_which_heat_is_carried_cm-1": {"50%": 21, "90%": 64}, "percent_of_heat_by_frequency_cm-1": {"0 to 10": 9, "10 to 20": 35, "20 to 30": 26, "30 to 40": 9, "40 to 50": 5, "50 to 60": 4, "60 to 70": 3, "70 to 80": 2, "80 to 90": 2, "90 to 100": 1, "over 100": 4}, "percent_of_heat_by_branch": {"1": 26, "2": 28, "3": 22, "4": 3, "5": 2, "6": 2, "7 to 60": 16}, "modes_that_carry_the_most_heat": [{"branch": 2, "at": "q = (1/9, 0, 0)", "equivalent_wavevectors": 2, "frequency_cm-1": 9, "speed_km_per_s": 2.2, "lifetime_ps": 37, "percent_of_heat": 3.9}, {"branch": 3, "at": "q = (0, 1/7, 0)", "equivalent_wavevectors": 2, "frequency_cm-1": 15, "speed_km_per_s": 2.5, "lifetime_ps": 22, "percent_of_heat": 3.0}, {"branch": 3, "at": "q = (0, 0, 1/5)", "equivalent_wavevectors": 2, "frequency_cm-1": 19, "speed_km_per_s": 2.8, "lifetime_ps": 15, "percent_of_heat": 2.6}, {"branch": 3, "at": "q = (1/9, 0, −1/5)", "equivalent_wavevectors": 2, "frequency_cm-1": 20, "speed_km_per_s": 3.2, "lifetime_ps": 12, "percent_of_heat": 2.6}, {"branch": 2, "at": "q = (1/9, 1/7, 0)", "equivalent_wavevectors": 4, "frequency_cm-1": 15, "speed_km_per_s": 2.2, "lifetime_ps": 14, "percent_of_heat": 2.6}, {"branch": 3, "at": "q = (1/9, 1/7, 0)", "equivalent_wavevectors": 4, "frequency_cm-1": 24, "speed_km_per_s": 2.6, "lifetime_ps": 9.1, "percent_of_heat": 2.3}, {"branch": 3, "at": "q = (1/9, 0, 0)", "equivalent_wavevectors": 2, "frequency_cm-1": 19, "speed_km_per_s": 3.0, "lifetime_ps": 12, "percent_of_heat": 2.3}, {"branch": 2, "at": "q = (1/9, 1/7, −1/5)", "equivalent_wavevectors": 4, "frequency_cm-1": 12, "speed_km_per_s": 1.6, "lifetime_ps": 21, "percent_of_heat": 2.1}], "heat_capacity_weighted_anharmonic_linewidth_percent_of_frequency": 5.4, "cubic_forces_at_classical_thermal_displacements_percent_of_harmonic": 27, "four_phonon_percent_of_heat_carrying_phonons_scattering": 16, "tunnelling_percent_of_conductivity": 30}, "structure": {"cell": {"a": 7.187, "b": 8.158, "c": 12.392, "beta": 124.15}, "sites": [["Ba", "4e", 0.207, 0.1025, 0.2495], ["As", "4e", 0.1257, 0.614, 0.067], ["Se", "4e", 0.1269, 0.1938, 0.9536], ["Se", "4e", 0.2936, 0.7083, 0.965], ["Se", "4e", 0.3602, 0.5047, 0.2722]], "relaxed_in": "r²SCAN+rVV10", "starting_structure": "a calculated one from the Alexandria database"}, "ground_state": {"method": "r²SCAN+rVV10", "program": "dft", "energy_above_hull_meV_per_atom": 11, "magnetic_order": "none"}, "notes_on_the_results": {"notes": ["The direction of the lowest principal value lies along b.", "The conductivity would be 14% higher without four-phonon scattering, and unchanged in the relaxation-time approximation.", "Our own correction for the longest sound waves, which phono3py's mesh samples poorly, gives 12% of the conductivity.", "The grains' walls are taken to scatter every phonon. The conductivity in grains includes 0.16 W/(m K) of tunnelling, which was calculated again with the walls' scattering added to the modes' widths. The values by axis within one grain include tunnelling.", "Tunnelling isn't calculated again for the mean values without four-phonon scattering and with one isotope of each element, but is held at 0.16 W/(m K).", "By the fitted force constants, the lowest optical mode at Γ is 46 cm⁻¹, with 48% of its kinetic energy on Ba and 48% on Se (21% on Se1 and 15% on Se2); and the lowest mode of the waves that double the cell, at q = (1/2, 0, 0), is 22 cm⁻¹, with 50% of its kinetic energy on Se (28% on Se3 and 13% on Se1), 34% on Ba and 17% on As. Under 40 cm⁻¹ the fit can be off by tens of cm⁻¹, and can hide a weak instability. A mode can be low because its atoms are heavy, so these shares needn't show which atom is held most loosely.", "At 600 K its phonons are strongly damped. Heat then also shifts their frequencies, which is left out, and can change the value by a third or more.", "A separate calculation of its harmonic spectrum, by frozen waves, found no imaginary mode at its own wavevectors."]}, "run_times": {"this_property": ["Drawing of randomly displaced supercells: 2 s on 4 vCPUs (AMD EPYC).", "r²SCAN+rVV10 single point, 74 runs: from 15 s (60 atoms, 4 k-points) to 1.9 min (60 atoms, 18 k-points) on 16 vCPUs, summing to 61 min.", "r²SCAN DFPT permittivity and Born charges with their ground state (20 atoms, 24 k-points, further k-points of its own for the field's response): 40 s on 16 vCPUs (AMD EPYC).", "phono3py and FourPhonon, phonon Boltzmann transport with three-phonon scattering and randomly sampled four-phonon processes, after a fit of force constants to given forces (20 atoms, 315 three-phonon q-points): 6.5 min on 16 vCPUs (AMD EPYC).", "Together these used 18 vCPU-hours."]}}